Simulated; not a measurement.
{"formula": "Ag2SnF7", "space_group": "C2/c", "property": "orbital make-up of the electronic states", "method": {"name": "r²SCAN, with Löwdin's projections of the states", "program": "our DFT code", "known_error": "In our tests on 61 crystals, our DFT code and VASP agreed within 0.05 eV on a centre and 1 point on a share nine times in ten, but another choice of orbitals often changes a share by 10 to 60% of itself, and typically moves a centre by 0.1 eV, or by 0.3 for an early metal's d and 0.7 for a metal's p."}, "notes": ["Our DFT code projects the states on free atoms' orbitals, made orthogonal by Löwdin's method, and our own script averages over energy, so counts and shares are approximate.", "A shell's centre is the mean energy of the middle 80% of its filled states, over all its element's atoms, and its marks are the means around their 10% and 90% points. Its count includes its share of the bonds, so a formally empty shell has one too.", "What a shell has below the lowest energy that is counted, as in the 2s bands of N, O and F, is left out, so its count can be short.", "Energies are from the valence-band top, and states are counted down to −12 eV, or −17 for Sn 5s. A shell may have gaps between its marks, so its centre is a mean and needn't be a level. Weight in a distant band can pull a mark far out, and the centre too.", "The shares of the highest filled and the lowest empty state are means over any states that are degenerate with them. Those within 0.3 eV can differ, since a flatter band nearby can outweigh that state.", "The rest of the states lies in shells that aren't named, such as most elements' outer s, or in no orbital, as between the atoms. Most metals' empty p shells aren't projected on, so their neighbours' counts and shares take in part of that weight.", "These states are calculated without spin–orbit coupling, which would split Sn 5p.", "The remaining notes are on the crystal's structure and ground state.", "r²SCAN can choose the wrong magnetic order, or give one to a crystal that really has none."], "caution": "The crystal's structure or ground state is in some doubt; see the notes after the results.", "structure": {"cell": {"a": 11.772, "b": 6.48, "c": 8.548, "beta": 124.18}, "sites": [["Ag", "8f", 0.1929, 0.0708, 0.2923], ["Sn", "4e", 0, 0.6336, 0.25], ["F", "4e", 0, 0.9729, 0.25], ["F", "8f", 0.1423, 0.2989, 0.0184], ["F", "8f", 0.1311, 0.3923, 0.3306], ["F", "8f", 0.1192, 0.2778, 0.6569]], "relaxed_in": "r²SCAN", "starting_structure": "a calculated one from the Alexandria database"}, "values": {"filled_shells": {"Ag 4d": {"electrons_per_atom": 9.6, "centre_eV": -1.49, "lower_mark_eV": -3.9, "upper_mark_eV": -0.6}, "Sn 5s": {"electrons_per_atom": 0.6, "centre_eV": -7.53, "lower_mark_eV": -7.7, "upper_mark_eV": -5.9}, "Sn 5p": {"electrons_per_atom": 0.7, "centre_eV": -5.16, "lower_mark_eV": -5.8, "upper_mark_eV": -2.9}, "F 2p": {"electrons_per_atom": 5.6, "centre_eV": -3.62, "lower_mark_eV": -5.6, "upper_mark_eV": -1.8}}, "shares_within_0.3_eV_of_the_valence_band_top_percent": {"Ag 4d": 74, "F 2p": 24, "the rest": 2}, "shares_within_0.3_eV_of_the_conduction_band_bottom_percent": {"Ag 4d": 68, "F 2p": 29, "the rest": 3}, "shares_of_the_highest_filled_state_percent": {"Ag 4d": 72, "F 2p": 26, "the rest": 2}, "shares_of_the_lowest_empty_state_percent": {"Ag 4d": 72, "F 2p": 24, "Sn 5p": 1, "the rest": 3}, "other_spins_edge_below_the_valence_band_top_eV": 0.23, "other_spins_edge_above_the_conduction_band_bottom_eV": 2.11, "top_and_bottom_have_opposite_spins": false}, "ground_state": {"method": "r²SCAN", "program": "our DFT code", "energy_above_hull_meV_per_atom": 28, "magnetic_order": "ferromagnetic", "kind_of_order_is_decided_in_this_method": false}, "notes_on_the_results": {"notes": ["The remaining notes are on the crystal's structure and ground state.", "The magnetic order is undecided, since the lowest states are too close to rank with confidence.", "The gap depends on the order: in r²SCAN and on the same k-points, another state, with opposed spins and no net moment, has a gap that is 0.06 eV wider.", "Without a U, the gap in r²SCAN of a compound with moments on an open d shell can be several times too narrow."]}, "run_times": {"this_property": ["Our DFT code, r²SCAN single point with density of states (20 atoms, 6×6×6 k-mesh, 11×11×11 k-mesh for the density of states, spin-polarised): 2.1 min on 16 vCPUs (AMD EPYC)."]}}